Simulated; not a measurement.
{"material": "amorphous SiO₂/largely crystalline HfO₂ with an oxide layer of 75% Ta and 25% Y", "family": "dipole layers between amorphous silica and largely crystalline hafnia", "design": {"dopant": "Ta", "codopant": "Y", "share": 25}, "added_cations_1e14_per_cm2": {"Ta": 5.44, "Y": 1.81}, "method": "Learned potentials made this structure. NEP89 quenched the two films, and PET-MAD relaxed them, and then, with every mass set to 25 u, melted the middle of the stack at 5000 K, held it at 3200 K for 4.5 ps, cooled it to 1400 K in 9 ps and then to 100 K, and relaxed it. r²SCAN at 500 eV (PAW, Γ point, dipole correction) then relaxed it for up to 12 steps, towards 0.12 eV/Å. Atoms tagged 0 stayed where the potentials put them, and those tagged 2 moved as one body. The undoped stacks' and crystalline oxides' values were calculated beforehand in the DFT code, with the same PAW files. A threshold shift is the vacuum step of a blank, which is the same stack with a layer of HfO₂, less this stack's.", "check_against_measurements": "This method missed its check: for six elements, differences between mean shifts were 0.32 V off, where 0.25 was allowed and predicting no change gives 0.44. That supports a large change's direction, and not its size. The other quantities are unchecked. Measured with Y alone, in other stacks: −0.14 V for 0.1 nm of its oxide, and −0.22 V for 0.7 nm (Zheng et al., IEEE Transactions on Electron Devices, 2022).", "limits": "There is no silicon channel, gate metal or fixed charge, and the layer was put at the interface by hand. The potentials have no explicit long-range electrostatics. PET-MAD's energies favour large dipoles more than r²SCAN's do, so it probably exaggerates differences between layers. The slab's free faces can set its gap. The melt's height is fixed by an assumed volume for each oxide, which the added thickness mostly repeats.", "note": "This is one small glass. Its step scatters from glass to glass by 0.6 to 1.2 V, depending on the layer, so only the mean of many is a prediction. A state's shares are as the DFT code divides it among the atoms, and another division would give other shares.", "zero_of_the_shifts": "The blank only adds HfO₂ to HfO₂, which should shift nothing, yet its vacuum step lies 0.26 ± 0.05 V from that of the stack with no layer, for an unknown cause. So the zero of these shifts is unsure by about that much, and those from the blank were mostly more negative than the measured ones. This layer's mean shift is negative from the blank and positive from the stack with no layer, so the calculation doesn't show which way it moves a threshold.", "threshold_shift_of_all_cells_V": {"mean": -0.207, "standard_error": 0.069, "cells": 126, "mean_from_the_stack_with_no_layer": 0.056}, "r2SCAN": {"vacuum_step_hafnia_less_silica_eV": -0.627, "slab_gap_eV": 3.842, "highest_filled_state_shares": {"O": 0.95, "Si": 0.0, "Hf": 0.04, "Ta": 0.0, "Y": 0.0}, "lowest_empty_state_shares": {"O": 0.37, "Si": 0.0, "Hf": 0.13, "Ta": 0.48, "Y": 0.02}, "threshold_shift_V": -0.999, "largest_force_left_eV_per_angstrom": 0.108, "dopants": {"Ta": {"effective_coordination_number": 4.82, "oxygen_bond_angstrom": 1.923, "share_of_its_oxygens_on_Si": 0.1, "share_of_its_oxygens_on_Hf": 0.79}, "Y": {"effective_coordination_number": 5.29, "oxygen_bond_angstrom": 2.262, "share_of_its_oxygens_on_Si": 0.45, "share_of_its_oxygens_on_Hf": 0.27}}, "Si_O_Si_bridges": 44, "oxygens_on_one_Si": 8, "O_O_bonds": 0}, "structure_from_the_learned_potentials": {"cell_angstrom": [10.5, 10.5, 30.0], "elements": "O Si O O O O O O O O O O O Si Si Si O O Si Si O O O O Si Si O Si Si O Si O Si O O O O Si O Si Si O O O Si O O O O O Si O O O O O O O Si O Si O Si O O Si Si Si Si O O O O Hf O O O Hf O O O Hf O O Hf O O Hf Hf O O Hf O O O O Hf O O O O Hf Hf O Hf O Hf Hf O Hf O O O Hf O O Hf O O Hf O O O Hf Hf O Hf O O O O Hf Hf O O Hf O O O O O Hf O O O Ta O Ta Ta O Ta O O O O Y O Ta O O Ta Y O O O O O O O O", "tags": "10011000111011110011001000001110011011000111110101101001111000011100110012112122211122112221111112212122222121121222112122112111221221122111222111111111111111111111111111", "positions_angstrom": [[7.668, 8.867, 12.304], [8.002, 7.991, 6.292], [7.133, 3.147, 7.663], [7.884, 6.57, 9.751], [0.929, 5.794, 10.698], [8.863, 3.274, 5.755], [6.727, 7.056, 5.905], [1.797, 2.548, 8.742], [9.743, 7.367, 12.212], [0.159, 8.462, 16.966], [3.181, 6.915, 11.074], [3.029, 1.208, 6.828], [9.916, 10.14, 12.289], [6.475, 9.933, 12.146], [9.565, 3.323, 12.195], [1.392, 5.691, 14.813], [7.755, 9.486, 5.63], [6.931, 1.698, 5.406], [4.657, 4.464, 11.566], [2.85, 8.343, 11.735], [6.109, 5.636, 8.038], [7.339, 0.576, 7.766], [10.242, 2.958, 10.762], [2.779, 5.827, 8.644], [5.842, 5.8, 6.451], [6.678, 1.872, 8.533], [9.803, 2.257, 8.211], [6.895, 0.259, 6.208], [4.883, 9.187, 9.752], [1.35, 6.318, 13.298], [0.244, 6.117, 12.149], [10.271, 7.116, 8.423], [10.006, 3.238, 6.892], [1.376, 8.889, 11.337], [5.307, 2.962, 11.524], [5.298, 10.439, 6.21], [5.713, 5.4, 10.726], [6.774, 2.344, 11.504], [10.113, 4.796, 7.338], [2.876, 5.554, 7.044], [8.895, 7.682, 9.082], [7.234, 2.02, 10.013], [7.912, 3.259, 12.198], [6.081, 9.994, 10.555], [9.186, 8.792, 11.755], [1.876, 0.54, 12.878], [8.03, 8.326, 7.877], [3.248, 4.387, 10.758], [1.516, 6.285, 6.459], [3.128, 8.543, 13.287], [0.924, 10.424, 11.706], [4.183, 9.732, 8.376], [6.891, 1.008, 12.448], [0.881, 2.665, 6.243], [4.234, 6.1, 6.32], [9.208, 8.837, 10.14], [3.989, 8.751, 17.438], [3.79, 9.36, 10.907], [2.487, 5.72, 10.233], [3.01, 3.944, 6.85], [10.464, 6.344, 6.999], [6.355, 4.455, 5.636], [4.367, 0.51, 7.413], [9.854, 4.846, 12.537], [0.768, 0.728, 10.276], [6.283, 6.316, 9.506], [2.219, 2.569, 7.162], [7.271, 3.165, 6.05], [0.384, 2.111, 9.496], [5.447, 7.707, 9.481], [9.401, 7.14, 5.993], [5.075, 1.674, 8.316], [7.306, 2.248, 21.053], [9.14, 10.113, 24.166], [0.39, 7.31, 20.899], [2.092, 5.035, 18.462], [5.64, 8.649, 22.773], [9.294, 6.169, 20.268], [2.14, 0.872, 22.586], [2.141, 3.398, 22.774], [7.391, 0.906, 24.542], [7.327, 8.731, 19.339], [2.428, 6.603, 15.67], [3.437, 9.949, 20.393], [7.389, 7.531, 23.062], [3.889, 6.157, 24.534], [1.347, 0.109, 18.625], [3.719, 3.738, 18.492], [2.141, 10.114, 24.167], [3.891, 8.965, 24.594], [9.138, 0.867, 22.583], [5.721, 0.945, 20.53], [6.885, 1.513, 18.904], [2.323, 7.61, 18.879], [4.104, 4.084, 16.49], [7.506, 7.342, 20.912], [2.217, 8.157, 16.79], [3.891, 0.907, 24.537], [2.141, 8.647, 22.775], [5.667, 7.347, 19.143], [5.641, 6.123, 22.581], [2.057, 6.071, 20.363], [3.89, 2.282, 23.067], [9.14, 3.392, 22.778], [5.64, 4.866, 24.163], [7.387, 3.717, 24.592], [3.889, 7.533, 23.064], [8.937, 6.342, 16.729], [7.389, 8.965, 24.589], [3.456, 10.288, 14.189], [3.981, 2.002, 20.917], [0.392, 3.714, 24.592], [3.849, 4.907, 20.29], [5.641, 10.116, 24.166], [9.142, 8.644, 22.774], [0.388, 6.155, 24.542], [7.513, 3.534, 18.379], [3.853, 7.32, 20.936], [9.144, 6.116, 22.582], [2.187, 1.042, 20.388], [2.135, 6.121, 22.584], [3.891, 3.716, 24.592], [7.627, 7.537, 15.542], [8.876, 1.125, 20.439], [0.39, 7.527, 23.068], [9.052, 10.154, 18.942], [5.758, 5.73, 20.394], [10.097, 0.87, 16.204], [0.391, 8.964, 24.594], [7.39, 6.158, 24.534], [10.419, 5.836, 15.5], [2.14, 4.865, 24.166], [7.389, 2.279, 23.068], [0.436, 4.761, 20.492], [9.894, 5.365, 18.338], [0.391, 2.279, 23.066], [5.64, 3.399, 22.772], [6.936, 2.029, 16.61], [9.338, 2.677, 19.013], [0.314, 1.566, 20.954], [5.643, 0.873, 22.585], [9.14, 4.864, 24.166], [0.388, 0.904, 24.538], [7.66, 4.883, 20.031], [7.4, 10.135, 20.819], [0.514, 3.782, 18.599], [0.66, 3.222, 16.87], [4.136, 3.605, 14.691], [5.772, 0.747, 17.374], [6.998, 9.547, 17.16], [10.381, 10.205, 17.596], [7.862, 4.696, 16.807], [4.339, 1.713, 18.055], [1.986, 4.173, 14.634], [7.962, 10.364, 14.705], [7.777, 2.045, 14.572], [3.298, 1.891, 14.608], [4.004, 8.496, 19.342], [2.064, 2.667, 19.205], [5.137, 10.458, 15.67], [6.769, 9.18, 15.278], [1.043, 2.126, 14.989], [2.253, 9.843, 15.628], [4.343, 4.794, 13.123], [5.828, 2.965, 14.402], [9.874, 2.456, 13.544], [5.552, 9.542, 13.438], [8.593, 7.38, 18.555], [5.539, 9.944, 19.098], [5.665, 4.187, 18.859]]}, "structure_after_r2SCAN": {"cell_angstrom": [10.5, 10.5, 30.0], "elements": "O Si O O O O O O O O O O O Si Si Si O O Si Si O O O O Si Si O Si Si O Si O Si O O O O Si O Si Si O O O Si O O O O O Si O O O O O O O Si O Si O Si O O Si Si Si Si O O O O Hf O O O Hf O O O Hf O O Hf O O Hf Hf O O Hf O O O O Hf O O O O Hf Hf O Hf O Hf Hf O Hf O O O Hf O O Hf O O Hf O O O Hf Hf O Hf O O O O Hf Hf O O Hf O O O O O Hf O O O Ta O Ta Ta O Ta O O O O Y O Ta O O Ta Y O O O O O O O O", "tags": "10011000111011110011001000001110011011000111110101101001111000011100110012112122211122112221111112212122222121121222112122112111221221122111222111111111111111111111111111", "positions_angstrom": [[7.701, 8.867, 12.205], [8.002, 7.991, 6.292], [7.133, 3.147, 7.663], [7.895, 6.579, 9.761], [0.908, 5.81, 10.603], [8.863, 3.274, 5.755], [6.727, 7.056, 5.905], [1.797, 2.548, 8.742], [9.81, 7.416, 12.194], [0.27, 8.368, 16.694], [3.192, 6.94, 11.015], [3.029, 1.208, 6.828], [9.959, 10.156, 12.256], [6.508, 9.932, 12.032], [9.568, 3.381, 12.103], [1.523, 5.6, 14.618], [7.755, 9.486, 5.63], [6.931, 1.698, 5.406], [4.671, 4.477, 11.515], [2.874, 8.354, 11.701], [6.109, 5.636, 8.038], [7.339, 0.576, 7.766], [10.261, 3.039, 10.684], [2.779, 5.827, 8.644], [5.842, 5.8, 6.451], [6.678, 1.872, 8.533], [9.803, 2.257, 8.211], [6.895, 0.259, 6.208], [4.909, 9.188, 9.727], [1.449, 6.258, 13.119], [0.254, 6.131, 12.065], [10.271, 7.116, 8.423], [10.006, 3.238, 6.892], [1.425, 8.927, 11.253], [5.288, 2.959, 11.44], [5.298, 10.439, 6.21], [5.726, 5.401, 10.683], [6.765, 2.362, 11.476], [10.113, 4.796, 7.338], [2.876, 5.554, 7.044], [8.895, 7.682, 9.082], [7.256, 2.039, 9.994], [7.921, 3.269, 12.145], [6.134, 10.017, 10.441], [9.234, 8.819, 11.712], [1.919, 0.563, 12.808], [8.03, 8.326, 7.877], [3.233, 4.402, 10.765], [1.516, 6.285, 6.459], [3.124, 8.523, 13.258], [0.958, 10.442, 11.659], [4.183, 9.732, 8.376], [6.887, 1.002, 12.37], [0.881, 2.665, 6.243], [4.234, 6.1, 6.32], [9.253, 8.86, 10.098], [4.147, 8.616, 17.12], [3.864, 9.37, 10.924], [2.481, 5.731, 10.22], [3.01, 3.944, 6.85], [10.464, 6.344, 6.999], [6.355, 4.455, 5.636], [4.367, 0.51, 7.413], [9.794, 4.912, 12.445], [0.748, 0.754, 10.25], [6.299, 6.328, 9.49], [2.219, 2.569, 7.162], [7.271, 3.165, 6.05], [0.383, 2.13, 9.475], [5.464, 7.711, 9.45], [9.401, 7.14, 5.993], [5.075, 1.674, 8.316], [7.42, 2.221, 20.742], [9.268, 10.098, 23.852], [0.524, 7.297, 20.586], [2.251, 4.982, 18.218], [5.768, 8.635, 22.459], [9.431, 6.145, 19.982], [2.268, 0.858, 22.272], [2.269, 3.383, 22.46], [7.519, 0.892, 24.228], [7.466, 8.696, 19.049], [2.561, 6.501, 15.472], [3.62, 9.93, 20.09], [7.517, 7.516, 22.748], [4.017, 6.142, 24.22], [1.5, 0.029, 18.322], [3.856, 3.671, 18.347], [2.269, 10.1, 23.853], [4.019, 8.95, 24.28], [9.266, 0.852, 22.269], [5.832, 0.904, 20.234], [7.096, 1.401, 18.64], [2.441, 7.589, 18.607], [4.244, 4.032, 16.34], [7.627, 7.304, 20.612], [2.33, 8.07, 16.558], [4.019, 0.892, 24.223], [2.269, 8.633, 22.461], [5.805, 7.301, 18.842], [5.769, 6.109, 22.267], [2.182, 6.04, 20.083], [4.018, 2.267, 22.753], [9.268, 3.378, 22.464], [5.768, 4.851, 23.849], [7.515, 3.702, 24.278], [4.017, 7.518, 22.75], [9.068, 6.296, 16.472], [7.517, 8.95, 24.275], [3.557, 10.278, 14.108], [4.105, 2.005, 20.586], [0.52, 3.699, 24.278], [3.986, 4.884, 20.063], [5.769, 10.101, 23.852], [9.27, 8.629, 22.46], [0.516, 6.14, 24.228], [7.631, 3.473, 18.133], [3.997, 7.303, 20.629], [9.272, 6.102, 22.268], [2.308, 0.985, 20.081], [2.263, 6.106, 22.27], [4.019, 3.701, 24.278], [7.77, 7.479, 15.266], [8.991, 1.081, 20.128], [0.518, 7.513, 22.754], [9.214, 10.095, 18.649], [5.914, 5.704, 20.114], [10.176, 0.81, 15.928], [0.519, 8.949, 24.28], [7.518, 6.143, 24.22], [10.542, 5.735, 15.264], [2.268, 4.85, 23.852], [7.517, 2.265, 22.754], [0.568, 4.732, 20.23], [10.082, 5.375, 18.066], [0.519, 2.264, 22.752], [5.768, 3.384, 22.458], [7.051, 2.042, 16.406], [9.466, 2.668, 18.749], [0.44, 1.51, 20.631], [5.771, 0.858, 22.271], [9.268, 4.85, 23.852], [0.516, 0.89, 24.224], [7.815, 4.86, 19.75], [7.52, 10.09, 20.532], [0.634, 3.756, 18.329], [0.75, 3.177, 16.606], [4.258, 3.57, 14.557], [5.922, 0.702, 17.141], [7.136, 9.498, 16.895], [10.528, 10.132, 17.295], [7.997, 4.656, 16.581], [4.497, 1.638, 17.87], [2.116, 4.094, 14.406], [8.042, 10.316, 14.49], [7.913, 2.007, 14.431], [3.434, 1.847, 14.461], [4.155, 8.452, 19.038], [2.162, 2.61, 18.919], [5.247, 10.416, 15.474], [6.875, 9.095, 15.036], [1.161, 2.052, 14.768], [2.318, 9.866, 15.528], [4.459, 4.847, 13.065], [5.943, 2.932, 14.219], [9.953, 2.484, 13.395], [5.574, 9.467, 13.275], [8.71, 7.342, 18.258], [5.679, 9.881, 18.796], [5.809, 4.126, 18.648]]}, "run_times": ["melt and quench of 2 cells with the learned potential PET-MAD, 64 runs (170 atoms): 2,291 to 6,774 s each on 4 vCPUs (AMD EPYC, Intel Xeon).", "r²SCAN relaxation, 128 runs (170 atoms): 118 to 1,296 s each on 16 vCPUs (AMD EPYC, Intel Xeon).", "HSE06 single point, 4 runs (170 atoms): 442 to 1,157 s each on 16 vCPUs (AMD EPYC)."]}